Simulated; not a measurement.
{"formula": "CaNi2As2", "space_group": "P4/nmm", "property": "orbital make-up of the electronic states", "method": {"name": "r²SCAN, with Löwdin's projections of the states", "program": "our DFT code", "known_error": "In our tests on 61 crystals, our DFT code and VASP agreed within 0.05 eV on a centre and 1 point on a share nine times in ten, but another choice of orbitals often changes a share by 10 to 60% of itself, and typically moves a centre by 0.1 eV, or by 0.3 for an early metal's d and 0.7 for a metal's p."}, "notes": ["Our DFT code projects the states on free atoms' orbitals, made orthogonal by Löwdin's method, and our own script averages over energy, so counts and shares are approximate.", "A shell's centre is the mean energy of the middle 80% of its filled states, over all its element's atoms, and its marks are the means around their 10% and 90% points. Its count includes its share of the bonds, so a formally empty shell has one too.", "Energies are from the Fermi level, and states are counted down to −12 eV, or −17 for As 4s and As 4p. A shell may have gaps between its marks, so its centre is a mean and needn't be a level. Weight in a distant band can pull a mark far out, and the centre too.", "Densities of states are of both spins, and are converged to about 5%, except beside narrow peaks and in dips. Those at the Fermi level are averaged over about 0.1 eV, so beside a steep edge they take in its tail.", "The rest of the states lies in shells that aren't named, such as most elements' outer s, or in no orbital, as between the atoms. Most metals' empty p shells aren't projected on, so their neighbours' counts and shares take in part of that weight.", "The empty d shell of Ca is projected on for the shares, and not for the counts.", "The d shell of Ca is wide enough to take in part of the neighbours' states, so its weight at the Fermi level can be too high."], "caution": "The crystal's structure or ground state is in some doubt; see the notes after the results.", "values": {"filled_shells": {"Ni 3d": {"electrons_per_atom": 8.9, "centre_eV": -2.04, "lower_mark_eV": -3.9, "upper_mark_eV": -0.8}, "As 4s": {"electrons_per_atom": 1.7, "centre_eV": -11.69, "lower_mark_eV": -13.3, "upper_mark_eV": -6.5}, "As 4p": {"electrons_per_atom": 4.0, "centre_eV": -4.08, "lower_mark_eV": -6.3, "upper_mark_eV": -1.0}}, "states_at_the_fermi_level_per_eV_per_atom": 0.57, "mean_states_per_eV_per_atom_in_ranges_from_the_fermi_level": {"−1.5 to 0 eV": 0.87, "−0.3 to 0 eV": 0.68, "0 to 0.3 eV": 0.43, "0 to 1.5 eV": 0.35}, "shares_at_the_fermi_level_percent": {"Ni 3d": 52, "As 4p": 28, "Ca 3d": 10, "As 4s": 4, "the rest": 6}, "states_at_the_fermi_level_per_eV_per_atom_of_its_element": {"Ca 3d": 0.28, "Ni 3d": 0.73, "As 4s": 0.056, "As 4p": 0.4}}, "structure": {"origin_choice": 2, "cell": {"a": 4.125, "c": 9.511}, "sites": [["Ca", "2c", 0.25, 0.25, 0.2478], ["Ni", "2a", 0.75, 0.25, 0], ["Ni", "2c", 0.25, 0.25, 0.6221], ["As", "2b", 0.75, 0.25, 0.5], ["As", "2c", 0.25, 0.25, 0.8693]], "relaxed_in": "r²SCAN", "starting_structure": "a calculated one from the Alexandria database"}, "ground_state": {"method": "r²SCAN", "program": "our DFT code", "energy_above_hull_meV_per_atom": 9, "magnetic_order": "none"}, "notes_on_the_results": {"notes": ["Within 1.5 eV of the Fermi level the density of states, per eV and atom and averaged over about 0.1 eV, is highest (1.94) at the lower end of that range. Within 1.5 eV of the Fermi level it is lowest (0.20) at the upper end of that range.", "The remaining notes are on the crystal's structure and ground state.", "The crystal lies 9 meV per atom above another structure of this formula, one from the Materials Project in space group I4/mmm."]}, "run_times": {"this_property": ["Our DFT code, r²SCAN single point with density of states, 2 runs (10 atoms, 324 k-points, 1,792-point k-mesh for the density of states): 14 to 15 s each on 16 vCPUs (AMD EPYC).", "Of these, the runs added for the analysis of the shells (methods run: r²SCAN) used 3.7 vCPU-minutes.", "Of these, the runs added for the analysis of the Fermi level (methods run: r²SCAN) used 4.0 vCPU-minutes.", "A calculation may also rest on runs that weren't added for it."]}}